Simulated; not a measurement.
{"formula": "Zn2TiO4", "space_group": "Imma", "property": "phonon spectrum", "method": {"name": "harmonic phonons by finite displacements in r²SCAN", "program": "Our DFT code for the forces and phonopy 4.13 for the interpolation, with our own scripts for the force constants and sums", "known_error": "In our tests of r²SCAN, 11 of 136 crystals with a measured structure had an imaginary mode, and in 7 crystals whose lowest mode was at 20i to 73i cm⁻¹, VASP's lay within 9 cm⁻¹ of it."}, "notes": ["The force constants are from frozen waves at 5 distinct wavevectors, on a superlattice that is at least 11 Å across.", "The LO–TO splitting is from Born charges and ε∞ found by perturbation theory in our DFT code with r²SCAN.", "The optical frequencies at Γ are without the shift of the longitudinal modes.", "The zone's boundary is listed only where a wave doubles the cell.", "A negative frequency is an imaginary one.", "Wavevectors q are in the reciprocal axes of the conventional cell.", "The remaining notes are on the crystal's structure and ground state.", "The gap in r²SCAN is typically 20 to 30% too narrow, by our tests."], "caution": "Some of these results are doubtful; see the notes after them.", "values": {"has_imaginary_modes": true, "most_imaginary_frequency_cm-1": -22, "most_imaginary_at": "Γ", "highest_frequency_cm-1": 732, "optical_frequencies_at_gamma_cm-1": [-22, 2, 67, 127, 140, 140, 150, 169, 171, 172, 173, 223, 253, 264, 278, 296, 321, 329, 334, 341, 347, 379, 387, 394, 397, 443, 459, 466, 474, 483, 494, 494, 522, 529, 534, 571, 636, 644, 688], "highest_longitudinal_frequency_at_gamma_cm-1": 732, "frequencies_at_zone_boundary_cm-1": {"q = (1/2, 0, 1/2)": [-9, 37, 71, 84, 105, 112, 117, 126, 146, 169, 171, 183, 213, 214, 228, 237, 266, 290, 291, 310, 342, 343, 352, 356, 379, 388, 412, 437, 445, 447, 473, 487, 494, 511, 516, 527, 539, 571, 589, 631, 681, 693], "q = (0, 0, 1)": [24, 34, 83, 105, 109, 113, 139, 153, 155, 156, 168, 183, 214, 219, 235, 238, 250, 271, 273, 303, 330, 347, 374, 389, 402, 404, 416, 419, 434, 445, 449, 485, 503, 521, 526, 531, 567, 581, 621, 636, 646, 681], "q = (0, 1/2, 1/2)": [62, 88, 92, 100, 109, 129, 133, 150, 161, 164, 180, 210, 237, 256, 259, 268, 280, 308, 311, 316, 321, 322, 325, 374, 385, 400, 407, 410, 430, 440, 468, 476, 492, 505, 518, 522, 551, 552, 639, 659, 666, 678], "q = (1/2, 1/2, 0)": [92, 92, 111, 111, 128, 128, 143, 143, 160, 160, 204, 204, 230, 230, 266, 266, 300, 300, 310, 310, 334, 334, 350, 350, 396, 396, 410, 410, 432, 432, 485, 485, 517, 517, 538, 538, 541, 541, 615, 615, 662, 662]}, "dispersion_cm-1": {"(ζ, 0, 0)": {"ζ = 0": [-22, 0, 0, 0, 2, 73, 127, 140, 148, 150, 169, 171, 172, 173, 223, 264, 278, 289, 296, 321, 329, 334, 347, 351, 387, 394, 397, 412, 443, 459, 466, 474, 483, 494, 522, 529, 534, 571, 636, 644, 658, 688], "ζ = 1/2*": [-41, 39, 77, 97, 103, 119, 122, 131, 154, 157, 175, 181, 182, 208, 213, 264, 273, 291, 294, 295, 329, 336, 363, 376, 392, 392, 413, 442, 449, 449, 455, 494, 494, 498, 515, 519, 558, 560, 620, 632, 653, 682], "ζ = 1": [24, 34, 83, 105, 109, 113, 139, 153, 155, 156, 168, 183, 214, 219, 235, 238, 250, 271, 273, 303, 330, 347, 374, 389, 402, 404, 416, 419, 434, 445, 449, 485, 503, 521, 526, 531, 567, 581, 621, 636, 646, 681]}, "(0, ζ, 0)": {"ζ = 0": [-22, 0, 0, 0, 67, 109, 140, 140, 150, 152, 169, 171, 172, 173, 253, 264, 278, 296, 321, 329, 334, 341, 347, 379, 387, 390, 397, 443, 459, 466, 474, 483, 494, 494, 522, 522, 529, 571, 636, 644, 654, 688], "ζ = 1/2*": [65, 76, 96, 106, 110, 139, 141, 148, 149, 159, 191, 210, 224, 247, 263, 270, 281, 298, 299, 321, 322, 348, 354, 361, 364, 381, 407, 423, 427, 436, 479, 492, 501, 507, 514, 523, 545, 576, 635, 648, 663, 666], "ζ = 1": [24, 34, 83, 105, 109, 113, 139, 153, 155, 156, 168, 183, 214, 219, 235, 238, 250, 271, 273, 303, 330, 347, 374, 389, 402, 404, 416, 419, 434, 445, 449, 485, 503, 521, 526, 531, 567, 581, 621, 636, 646, 681]}, "(0, 0, ζ)": {"ζ = 0": [-22, 0, 0, 0, 2, 67, 127, 140, 140, 150, 169, 171, 172, 173, 223, 253, 278, 296, 321, 329, 334, 335, 341, 347, 379, 387, 394, 443, 444, 463, 466, 474, 494, 494, 499, 529, 534, 571, 618, 644, 688, 732], "ζ = 1/2*": [18, 19, 66, 81, 85, 118, 126, 133, 148, 153, 161, 167, 189, 198, 226, 248, 254, 293, 311, 313, 337, 345, 348, 383, 388, 388, 397, 434, 441, 445, 463, 476, 484, 515, 529, 530, 533, 576, 612, 635, 690, 707], "ζ = 1": [24, 34, 83, 105, 109, 113, 139, 153, 155, 156, 168, 183, 214, 219, 235, 238, 250, 271, 273, 303, 330, 347, 374, 389, 402, 404, 416, 419, 434, 445, 449, 485, 503, 521, 526, 531, 567, 581, 621, 636, 646, 681]}}, "density_of_states": {"bin_width_cm-1": 40, "percent_of_modes": [1, 3, 8, 10, 6, 5, 7, 6, 8, 7, 7, 5, 8, 6, 2, 3, 5, 1, 0], "percent_imaginary": 0.1}, "mean_frequency_cm-1": null, "zero_point_energy_meV_per_atom": null, "vibrational_entropy_J_per_K_mol_atoms": null, "isochoric_heat_capacity_J_per_K_mol_atoms": null}, "measured": ["Measured on Zn2TiO4 (alloy, Fd-3m): highest zone-centre phonon 721 cm⁻¹ (295 K, polarized Raman)."], "structure": {"cell": {"a": 5.883, "b": 5.96, "c": 8.612}, "sites": [["Zn", "4c", 0.25, 0.25, 0.25], ["Zn", "4e", 0, 0.25, 0.6388], ["Ti", "4a", 0, 0, 0], ["O", "8h", 0, 0.0131, 0.2255], ["O", "8i", 0.2246, 0.25, 0.997]], "relaxed_in": "r²SCAN", "starting_structure": "a calculated one from the Materials Project"}, "ground_state": {"method": "r²SCAN", "program": "our DFT code", "energy_above_hull_meV_per_atom": 31, "magnetic_order": "none"}, "notes_on_the_results": {"notes": ["There are imaginary modes at 2 of the 5 wavevectors that were calculated. The lowest calculated mode is 22i cm⁻¹ at Γ. It has 90% of its kinetic energy on Ti and 10% on Zn, and moves the atoms mostly along a. Ti moves furthest. So the crystal would probably distort at 0 K, unless zero-point motion prevents it. Heat can make such a structure stable, which harmonic phonons can't show. The interpolation between the waves goes down to 41i cm⁻¹, which may be its own error.", "The sums over the modes don't count as values, since they need every mode to be real. With every imaginary mode, which is 0.1% of all, taken as a real one of the same size, the sums over the zone give a mean frequency of 339 cm⁻¹, a zero-point energy of 63.0 meV per atom, and at 298 K an entropy of 20.2 and a heat capacity of 19.5 J/(K·mol of atoms). The lowest gap in the spectrum runs from 581 to 589 cm⁻¹.", "The dispersion's lines are in the reciprocal axes of the conventional cell, and run from Γ up to the wave that doubles the primitive cell. A point with * is interpolated, which is least sure for the lowest branches, and can make a real mode imaginary. At ζ = 0 the longitudinal modes have their shift for that direction. A mode with * that lies below the lowest calculated one may be the interpolation's own error. Here the interpolation may well make the lowest modes too soft.", "The remaining notes are on the crystal's structure and ground state.", "Another structure of this formula, a measured one (COD 1544334) in space group P4_322, lies 19 meV per atom below the crystal."]}, "run_times": {"this_property": ["Our DFT code, r²SCAN single point (14 atoms, 6×6×6 k-mesh): 17 s on 4 vCPUs (AMD EPYC).", "Our DFT code, r²SCAN single point, 64 runs: from 12 s (14 atoms, 6×6×6 k-mesh) to 41 s (28 atoms, 108 k-points) on 16 vCPUs (AMD EPYC), summing to 27 min.", "Our DFT code, r²SCAN DFPT permittivity and Born charges with their ground state (14 atoms, 5×5×5 k-mesh, further k-points of its own for the field's response): 15 s on 16 vCPUs (AMD EPYC).", "phonopy, phonon spectrum and thermal properties from given force constants (14 atoms): 31 s on 4 vCPUs (Intel Xeon).", "phonopy, phonon density of states from given force constants (14 atoms): 16 s on 4 vCPUs (Intel Xeon).", "phonopy, phonon dispersion from given force constants (14 atoms): 2 s on 4 vCPUs (Intel Xeon).", "Together these used 7.3 vCPU-hours."]}}